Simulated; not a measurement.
{"formula": "ZnCr2O4", "space_group": "Fd-3m", "property": "each d shell's own U and V, and the gap and moments with them", "method": {"name": "linear response for U and V, starting from the crystal as relaxed in r²SCAN+U (U = 1 eV on Cr)", "program": "dft", "settings": {"element": "Cr"}, "run_in": "PBEsol+U+V", "as_run": ["The DFT code calculated U and V by linear response in PBEsol, in the ground state's magnetic order and with no atom moved, and repeated that until they were self-consistent."], "by_quantity": ["band gap, spin moment of Cr: PBEsol with its own U and V"], "in_general": "U, the repulsion within a d shell, and V, that with the ligands' p shells, come from their occupations' response to shifted levels, self-consistently in PBEsol, on the ground state's structure and magnetic order. A U belongs to its functional and orbitals, here the 2+ ions'. Gaps missed measured ones by 0.7 eV on average. A 3d oxide's valence top can be falsely O p, as in LiCoO₂. The DFT code calculates the states, their responses and each U and V. Our own scripts take means, gaps and orbitals' shares from its outputs, and the middle of any V that it gives only as a range.", "caveats": ["U and V are calculated, but the orbitals on which they act were chosen here partly for giving gaps nearer to some measured ones, perhaps including this crystal's."]}, "notes": ["The DFT code calculated U and V by linear response in PBEsol, in the ground state's magnetic order and with no atom moved, and repeated that until they were self-consistent."], "values": {"mean_U_by_linear_response_in_eV": 6.38, "mean_V_to_the_ligands_by_linear_response_in_eV": 0.98, "band_gap_by_PBEsol+U+V_in_eV": 4.1, "largest_moment_of_an_atom_by_PBEsol+U+V_in_μB": 2.49, "d_share_of_the_valence-band_top_by_PBEsol+U+V_in_%": 16}, "structure": {"origin_choice": 2, "cell": {"a": 8.33}, "sites": [["Zn", "8a", 0.125, 0.125, 0.125], ["Cr", "16d", 0.5, 0.5, 0.5], ["O", "32e", 0.2611, 0.2611, 0.2611]], "relaxed_in": "r²SCAN+U (U = 1 eV on Cr)", "starting_structure": "a measured one from the Crystallography Open Database"}, "notes_on_the_results": {"notes": ["U: Cr 6.38 eV. V: Cr–O 0.98 eV at 1.99 Å.", "Raising the d levels of one Cr atom drives electrons out of its shell at 0.190 per eV with the potential held, and at 0.0896 once the other electrons have responded. U is roughly the difference of those two rates' reciprocals.", "Occupations of the natural d orbitals, out of 1: Cr, 4.11 electrons, majority 0.99 × 3, 0.29 × 2 and minority 0.20 × 2, 0.05 × 3.", "Band gap: U and V give 4.10 eV, the same U alone gives 3.83 eV, and plain PBEsol gives 1.46 eV.", "Moments within atomic spheres, with U and V, with the same U alone and with neither, in turn: Cr 2.49, 2.52 and 2.31 μB.", "Within 0.3 eV of the k-mesh's band edges, the valence band is 74% O p and 16% Cr d, and the conduction band 53% Cr d, 11% O p and 37% other orbitals. Here d is counted on the 2+ ions' orbitals, and the other orbitals are all the rest, such as s bands and the other cations' empty shells. So large a U sinks the filled d levels too far: the top came out mostly O p even in oxides whose real top is a 3d shell's, such as LiCoO₂, so this can't show whether the real top is d or p."]}, "run_times": {"this_calculation": ["PBEsol+U+V self-consistent Hubbard parameters by DFPT with ground states and bands (28 atoms, 2×2×2 k-mesh, 2-point q-mesh, spin-polarised): 4.7 min on 32 vCPUs (Intel Xeon)."]}}